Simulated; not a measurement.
{"formula": "Y4AuTeS2", "space_group": "P2/m", "property": "orbital make-up of the electronic states", "method": {"name": "r²SCAN, with Löwdin's projections of the states", "program": "our DFT code", "known_error": "In our tests on 61 crystals, our DFT code and VASP agreed within 0.05 eV on a centre and 1 point on a share nine times in ten, but another choice of orbitals often changes a share by 10 to 60% of itself, and typically moves a centre by 0.1 eV, or by 0.3 for an early metal's d and 0.7 for a metal's p."}, "notes": ["Our DFT code projects the states on free atoms' orbitals, made orthogonal by Löwdin's method, and our own script averages over energy, so counts and shares are approximate.", "A shell's centre is the mean energy of the middle 80% of its filled states, over all its element's atoms, and its marks are the means around their 10% and 90% points. Its count includes its share of the bonds, so a formally empty shell has one too.", "Energies are from the Fermi level, and states are counted down to −12 eV, or −17 for Y 4d, Te 5s, Te 5p and S 3p. A shell may have gaps between its marks, so its centre is a mean and needn't be a level. Weight in a distant band can pull a mark far out, and the centre too.", "Densities of states are of both spins, and are converged to about 5%, except beside narrow peaks and in dips. Those at the Fermi level are averaged over about 0.1 eV, so beside a steep edge they take in its tail.", "The rest of the states lies in shells that aren't named, such as most elements' outer s, or in no orbital, as between the atoms. Most metals' empty p shells aren't projected on, so their neighbours' counts and shares take in part of that weight.", "The d shell of Y is wide enough to take in part of the neighbours' states, so its weight in the filled states and at the Fermi level can be too high.", "These states are calculated without spin–orbit coupling, which would split Au 5d and Te 5p."], "structure": {"cell": {"a": 7.033, "b": 3.981, "c": 7.296, "beta": 107.97}, "sites": [["Y", "2m", 0.2276, 0, 0.721], ["Y", "2n", 0.245, 0.5, 0.2669], ["Au", "1a", 0, 0, 0], ["Te", "1e", 0.5, 0.5, 0], ["S", "1f", 0, 0.5, 0.5], ["S", "1g", 0.5, 0, 0.5]], "relaxed_in": "r²SCAN", "starting_structure": "a calculated one from the Alexandria database"}, "values": {"filled_shells": {"Y 4d": {"electrons_per_atom": 2.2, "centre_eV": -3.1, "lower_mark_eV": null, "upper_mark_eV": -0.3}, "Au 5d": {"electrons_per_atom": 9.6, "centre_eV": -5.12, "lower_mark_eV": -5.5, "upper_mark_eV": -4.5}, "Te 5s": {"electrons_per_atom": 1.6, "centre_eV": -12.6, "lower_mark_eV": -12.8, "upper_mark_eV": -12.0}, "Te 5p": {"electrons_per_atom": 4.5, "centre_eV": -4.17, "lower_mark_eV": -5.7, "upper_mark_eV": -3.1}, "S 3p": {"electrons_per_atom": 4.7, "centre_eV": -5.26, "lower_mark_eV": -6.2, "upper_mark_eV": -4.3}}, "states_at_the_fermi_level_per_eV_per_atom": 0.48, "mean_states_per_eV_per_atom_in_ranges_from_the_fermi_level": {"−1.5 to 0 eV": 0.42, "−0.3 to 0 eV": 0.54, "0 to 0.3 eV": 0.47, "0 to 1.5 eV": 0.56}, "shares_at_the_fermi_level_percent": {"Y 4d": 76, "S 3p": 4, "Te 5p": 3, "Au 5d": 1, "the rest": 17}, "states_at_the_fermi_level_per_eV_per_atom_of_its_element": {"Y 4d": 0.73, "Au 5d": 0.05, "Te 5s": 0.006, "Te 5p": 0.096, "S 3p": 0.073}}, "ground_state": {"method": "r²SCAN", "program": "our DFT code", "energy_above_hull_meV_per_atom": 69, "magnetic_order": "none"}, "notes_on_the_results": {"notes": ["Part of Y 4d lies far down, among the s bands, which pull its lower mark down to −8.7 eV, so that isn't given as a value.", "Within 1.5 eV of the Fermi level the density of states, per eV and atom and averaged over about 0.1 eV, is highest (0.76) at +0.85 eV. Unaveraged, it is under 0.002, as in a gap or a very light band, from about −2.47 to −1.37 eV."]}, "run_times": {"this_property": ["Our DFT code, r²SCAN single point with density of states (8 atoms, 270 k-points, 1,700-point k-mesh for the density of states): 22 s on 16 vCPUs (AMD EPYC)."]}}